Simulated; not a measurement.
{"formula": "Li4FeW2SbO12", "space_group": "P1", "property": "Mössbauer parameters", "of": {"nucleus": "121Sb"}, "method": {"name": "r²SCAN", "program": "dft", "known_error": "In our tests its isomer shifts missed 16 measured ones by 0.5 mm/s on average, and its quadrupole couplings missed 83 measured ones of various elements, three of them Sb's, by 10% in the median."}, "notes": ["The parameters are for atoms at rest. Velocities are for the γ ray of 37.13 keV. They are calculated without the U, on the structure and in the magnetic order that r²SCAN+U gave. The coupling is eQVzz, for the ground level's tabulated quadrupole moment Q of −543 mb (Stone, IAEA, INDC(NDS)-0833, 2021).", "The hyperfine field rests on the calculated magnetic order, leaves out its orbital and dipolar parts, and isn't given as a value. At Sb in Pd₂MnSb it was 15% too large (Phys. Rev. C 13, OSTI 7362589).", "The isomer shift is against InSb, from the density at the nucleus by a straight line that is fitted to the measured shifts of 16 sites. In our tests that line put InSb itself at +0.47 mm/s, and not at zero. How well it ranks similar crystals hasn't been tested.", "Spin–orbit coupling is left out, which can move the gradients at and beside W and Sb. In our tests it moved some heavy elements' by next to nothing, and Bi's in Bi₂Se₃ by over half.", "The gradients are those of the magnetic state, whose order, uneven filling of the orbitals or slight distortion can give a site a gradient or an asymmetry that the structure's symmetry forbids.", "The remaining notes are on the crystal's structure and ground state.", "In our tests on oxides, the gap in r²SCAN with a U missed measured ones by 0.5 eV on average, and was about as often too wide as too narrow.", "r²SCAN+U can choose the wrong magnetic order, or give one to a crystal that really has none."], "values": {"sites": {"Sb": {"isomer_shift_mm_per_s": 8.6, "quadrupole_coupling_mm_per_s": 1.23, "Vzz_1e21_V_per_m2": -2.8, "asymmetry": 0.36, "Vzz_axis": "towards a neighbouring O", "contact_hyperfine_field_T": null}}}, "structure": {"cell": {"a": 5.079, "b": 5.379, "c": 7.397, "alpha": 85.66, "beta": 89.96, "gamma": 89.91}, "sites": [["Li", "1a", 0, 0, 0], ["Li", "1a", 0.0065, 0.0018, 0.5267], ["Li", "1a", 0.5014, 0.3546, 0.9398], ["Li", "1a", 0.508, 0.4728, 0.5271], ["Fe", "1a", 0.0034, 0.4243, 0.728], ["W", "1a", 0.0099, 0.4199, 0.2268], ["W", "1a", 0.5009, 0.9072, 0.7297], ["Sb", "1a", 0.5077, 0.9124, 0.2308], ["O", "1a", 0.1247, 0.3923, 0.9845], ["O", "1a", 0.1883, 0.0954, 0.2888], ["O", "1a", 0.2029, 0.7246, 0.6578], ["O", "1a", 0.3152, 0.2051, 0.6652], ["O", "1a", 0.3195, 0.5902, 0.2898], ["O", "1a", 0.3771, 0.911, 0.9769], ["O", "1a", 0.6394, 0.8947, 0.4777], ["O", "1a", 0.674, 0.5943, 0.7771], ["O", "1a", 0.7061, 0.2131, 0.1497], ["O", "1a", 0.805, 0.087, 0.7789], ["O", "1a", 0.8224, 0.7159, 0.1572], ["O", "1a", 0.8798, 0.3923, 0.4606]], "relaxed_in": "r²SCAN+U (U = 2.5 eV on Fe and 3 eV on W)", "starting_structure": "a calculated one from the Alexandria database"}, "ground_state": {"method": "r²SCAN+U", "program": "dft", "energy_above_hull_meV_per_atom": 42, "magnetic_order": "antiferromagnetic"}, "notes_on_the_results": {"notes": ["At Sb the calculation gives a contact hyperfine field of zero.", "By Löwdin's projections, Sb's valence shell holds 0.95 s and 1.75 p electrons, of which the p orbital along the axis of Vzz holds 0.59 electrons, and the two across it 0.58 each on average. These counts move charge from anions to cations, so they compare only between sites with like neighbours, and to about 0.03 electron. In our tests an imbalance of under 0.2 electron followed the gradient poorly. In a few test crystals an s electron was worth about −19 mm/s of shift, and a p electron +1."]}, "run_times": {"this_property": ["r²SCAN single point, 2 runs (40 atoms, spin-polarised): 34 s (120 k-points) and 41 s (30 k-points) on 16 vCPUs.", "r²SCAN single point with electric field gradients (40 atoms, 120 k-points, spin-polarised): 2.1 min on 16 vCPUs (Intel Xeon).", "r²SCAN single point (40 atoms, 120 k-points, spin-polarised): 2.9 min on 16 vCPUs (Intel Xeon).", "Together these used 1.7 vCPU-hours."]}}